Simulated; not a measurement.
{"formula": "InPuVCl6", "space_group": "P-31c", "property": "magnetic ordering temperature, exchange couplings and magnons", "method": {"name": "r²SCAN+U (U = 1 eV on Pu and 1 eV on V) fit to collinear orders' energies, with a classical Monte Carlo", "program": "The DFT code and UppASD 6.0.2", "known_error": "On oxides and fluorides with a U it was mostly too low, and came within a quarter of the measured ordering temperature for 7 of 9 in our first test but only 1 of 11 in a second, where it gave 0.1 to 2 times the measured one, and it was far too high for a ferromagnetic iodide."}, "notes": ["These values belong to the calculated collinear order, which may well not be the real one, and another order would have others.", "The couplings are from the energies of collinear orders, with the relaxed crystal held. 13 runs were made, in cells of up to 36 atoms. The k-meshes have 8 to 32 points. The order's distortion, which is averaged out of the structure, is left out of these runs too. It lowers the calculated order, so the model can understate that order's stability and its ordering temperature.", "The Curie–Weiss temperature is much rougher than an ordering temperature, and can have the wrong sign where couplings compete.", "With a U the couplings and magnons may still be too strong. Classical spins order too low, which can hide that in the temperature.", "The remaining notes are on the crystal's structure and ground state.", "In our tests on five chlorides and bromides, the gap in r²SCAN with a U was up to 1.5 eV too narrow.", "r²SCAN+U can choose the wrong magnetic order, or give one to a crystal that really has none."], "caution": "Some of these results are doubtful; see the notes after them.", "values": {"neel_temperature_K": null}, "structure": {"cell": {"a": 6.815, "c": 13.831}, "sites": [["In", "2b", 0, 0, 0], ["Pu", "2c", "1/3", "2/3", 0.25], ["V", "2d", "2/3", "1/3", 0.25], ["Cl", "12i", 0.0254, 0.3767, 0.6438]], "relaxed_in": "r²SCAN+U (U = 1 eV on Pu and 1 eV on V)", "starting_structure": "a calculated one from the Alexandria database"}, "ground_state": {"method": "r²SCAN+U", "program": "dft", "energy_above_hull_meV_per_atom": 39, "magnetic_order": "antiferromagnetic"}, "notes_on_the_results": {"notes": ["Because of the f moments of Pu, none of the figures below is given as a value.", "They are fitted to E = −Σ J e·e over pairs of unit vectors, so a positive J favours parallel spins. There are 7 couplings, out to 8.0 Å, which take in those of longer bonds. Of the couplings, 3 are too small to tell from none, and taken as none. The fit misses the energies by 0.05 meV per spin, where those energies span 2.9 meV per spin. So large a misfit could hide weak couplings that matter, so the results are rough. The spins are Pu 5.0 and V 3.0 μB, by the orders' net moments. Spin–orbit coupling is left out, and the functional describes the f moments of Pu badly, so what follows may be far from the truth.", "The chief couplings in meV, each with the first atom's number of such neighbours and how their spins lie: Pu–V −0.38 (3 at 3.93 Å, 67% opposed), +0.04 (2 at 6.92 Å, opposed), +0.11 (3 at 7.87 Å, parallel); V–V −1.06 (6 at 6.81 Å, 67% opposed).", "All of one atom's couplings add up to: Pu +0.63, V +2.75 meV. In such a sum each counts as positive where it favours this order. In the model, parallel spins lie 2.8 meV per spin above this order, with the structure held.", "Cooled in UppASD, the model ends in a spiral or canted state, 0.10 meV per spin below this order. That gain is 10.6% of the cooled state's energy. In that state the V–V pairs at 6.81 Å that are parallel in this order have a mean cosine of +0.45, and the V–V pairs at 6.81 Å that are opposed in this order have a mean cosine of −0.84. The gain is under twice what the fit misses its own energies by, so it doesn't show which state is really lower.", "In a classical Monte Carlo (UppASD) the cooled state orders at 2.0 K, against 12 K in mean field. That state isn't the collinear order that was calculated. The Curie–Weiss temperature is −9.0 K for these classical spins.", "With the same couplings, quantum spins that all had one S would have mean-field and Curie–Weiss temperatures (S + 1)/S times as large as these classical ones. But the model's moments differ in size, and if the real spins do too, no such factor holds.", "The remaining notes are on the crystal's structure and ground state.", "The ground state's moments on plutonium are the spins alone, without the orbital moments that spin–orbit coupling brings. The real moments on plutonium, and their order, may be quite different, or they may vanish.", "An order of the f orbitals strains the crystal by up to 0.2% and shifts atoms by up to 0.02 Å, which is averaged out in the structure that is given.", "The ground state's band edges weren't searched for again with spin–orbit coupling, so its gap with that may be too wide."]}, "run_times": {"this_property": ["r²SCAN+U single point, 8 runs (36 atoms, 8 k-points, spin-polarised): 80 s to 23 min each on 16 vCPUs (Intel Xeon), summing to 51 min.", "r²SCAN+U single point, 5 runs (18 atoms, 32 k-points, spin-polarised): 2.4 to 6.0 min each on 4 vCPUs (Intel Xeon), summing to 19 min.", "UppASD, classical Heisenberg Monte Carlo temperature scan with the model's ground state (8 spins and 44 couplings per cell, supercells of some thousands of spins): 69 s on 16 vCPUs (AMD EPYC).", "Together these used 15 vCPU-hours."]}}